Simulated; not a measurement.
{"formula": "Ba3Pd2As2", "space_group": "Immm", "property": "band gap", "method": {"name": "HSE06, without phonons or spin–orbit coupling", "program": "dft", "known_error": "In our tests HSE06 closed several narrow gaps, of up to 0.3 eV, and an optical one of 0.75 eV. A zero can also be false where the real crystal has a lower symmetry."}, "structure": {"cell": {"a": 4.625, "b": 4.662, "c": 18.79}, "sites": [["Ba", "2a", 0, 0, 0], ["Ba", "4j", 0.5, 0, 0.1827], ["Pd", "4i", 0, 0, 0.4247], ["As", "4j", 0.5, 0, 0.3676]], "relaxed_in": "r²SCAN+rVV10", "starting_structure": "a calculated one from the Alexandria database"}, "values": {"band_gap_eV": 0.0}, "ground_state": {"method": "r²SCAN+rVV10", "program": "dft", "energy_above_hull_meV_per_atom": 43, "band_gap_eV": 0.0, "magnetic_order": "none"}, "run_times": {"this_property": ["HSE06 single point with band energies (7 atoms, 64 k-points, bands at 6 k-points): 18 s on 16 vCPUs (AMD EPYC)."]}}